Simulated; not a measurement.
{"formula": "BaMo2F8", "space_group": "Immm", "property": "electric field gradients and quadrupole couplings", "method": {"name": "r²SCAN+U (U = 2.7 eV on Mo)", "program": "dft", "known_error": "In our tests on 74 crystals, none a known magnet or with a U, 83 quadrupole couplings lay typically 10% from the measured ones, but small ones can be far off, and in four salts with nearly degenerate d orbitals Fe's Mössbauer splittings were mostly 1.6 to 3 times too large."}, "notes": ["The gradients are for atoms at rest. Vzz is the tensor's principal value of largest size. A coupling is the size of eQVzz/h, for the isotope's tabulated quadrupole moment Q (Stone, IAEA, INDC(NDS)-0833, 2021). A site's number counts its element's sites in the structure's order.", "The gradients are those of the magnetic state, whose order, uneven filling of the orbitals or slight distortion can give a site a gradient or an asymmetry that the structure's symmetry forbids. Where it makes a site's atoms differ, the largest is given. An NQR line leaves out the hyperfine field of that order, which would split it.", "The remaining notes are on the crystal's structure and ground state.", "The gap in r²SCAN+U may be too narrow, but a U on Mo or W can also open a gap in a crystal that is really a metal.", "r²SCAN+U can choose the wrong magnetic order, or give one to a crystal that really has none."], "caution": "The crystal's structure or ground state is in some doubt; see the notes after the results.", "structure": {"cell": {"a": 4.125, "b": 8.226, "c": 9.511}, "sites": [["Ba", "2a", 0, 0, 0], ["Mo", "4j", 0.5, 0, 0.3227], ["F", "4g", 0, 0.3431, 0], ["F", "4i", 0, 0, 0.3099], ["F", "8l", 0, 0.3472, 0.3434]], "relaxed_in": "r²SCAN+U (U = 2.7 eV on Mo)", "starting_structure": "a calculated one from the Alexandria database"}, "values": {"sites": {"Ba": {"Vzz_1e21_V_per_m2": 5.54, "asymmetry": 0.36, "Vzz_axis": "along c (towards a neighbouring F)", "isotope": "137Ba", "quadrupole_coupling_size_MHz": 31.6, "highest_NQR_line_MHz": 16.1}, "Mo": {"Vzz_1e21_V_per_m2": -4.1, "asymmetry": 0.07, "isotope": "95Mo", "quadrupole_coupling_size_MHz": 2.18, "highest_NQR_line_MHz": 0.653}, "F1": {"Vzz_1e21_V_per_m2": -7.89, "asymmetry": 0.67}, "F2": {"Vzz_1e21_V_per_m2": 12.6, "asymmetry": 0.29}, "F3": {"Vzz_1e21_V_per_m2": 7.65, "asymmetry": 0.23}}}, "ground_state": {"method": "r²SCAN+U", "program": "dft", "energy_above_hull_meV_per_atom": 43, "magnetic_order": "antiferromagnetic"}, "notes_on_the_results": {"notes": ["The remaining notes are on the crystal's structure and ground state.", "The crystal's relaxation began in space group C2/m with 11 atoms in the primitive cell, and ended within 0.03 Å of the higher symmetry of space group Immm.", "A U works against bonds between atoms of Mo or W, and favours moments in their place. In this crystal, atoms of Mo or W have moments, and their polyhedra share edges or faces. Not all such neighbours really bond. But if these do, their moments, their couplings and the gap may be false, and a form with shorter bonds may be more stable."]}, "run_times": {"this_property": ["r²SCAN+U single point with electric field gradients (22 atoms, 144 k-points, spin-polarised): 33 s on 16 vCPUs (AMD EPYC)."]}}